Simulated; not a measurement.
{"formula": "(N2H5)(BF4)", "space_group": "C2/c", "property": "effective masses", "method": {"name": "r²SCAN+rVV10 without spin–orbit coupling or phonons, as the bare bands' conductivity masses, averaged over each edge's carriers at 300 K", "program": "The DFT code and BoltzTraP2 26.3.1"}, "notes": ["A carrier's mass is the harmonic mean over directions.", "The distance to the next band is the least at one k-point, among the states within 0.1 eV of the edge.", "Values are capped at 50 mₑ. A heavier mass is only rough, and the interpolation's noise can make it far too light.", "Coordinates of k are in the reciprocal axes of the conventional cell.", "The remaining notes are on the crystal's structure and ground state.", "In a crystal of molecules, the gap in r²SCAN+rVV10 was typically 35 to 45% narrower than by G₀W₀ in our tests."], "caution": "Some of these results are doubtful; see the notes after them.", "values": {"electron_mass_mₑ": 1.0, "electron_masses_by_direction_mₑ": {"at 8° from the normal to the bc plane": 0.69, "along b": 1.3, "at 8° from c": 1.4}, "electron_density_of_states_mass_mₑ": 1.1, "effective_density_of_conduction_states_at_300_K_per_cm3": 2.8e+19, "conduction_bottom_at": "Γ", "distance_to_the_next_conduction_band_eV": 0.41, "hole_mass_mₑ": 8.4, "hole_masses_by_direction_mₑ": {"along b": 3.6, "at 9° from a": 15, "at 9° from the normal to the ab plane": "over 50"}, "hole_density_of_states_mass_mₑ": 10, "effective_density_of_valence_states_at_300_K_per_cm3": 8.2e+20, "valence_top_at": "zone-boundary point k = (1, 0, 0)", "distance_to_the_next_valence_band_eV": 0.0}, "structure": {"cell": {"a": 13.418, "b": 5.334, "c": 11.617, "beta": 112.23}, "sites": [["B", "8f", 0.1107, 0.0666, 0.4163], ["N", "8f", 0.1633, 0.3891, 0.1408], ["N", "8f", 0.1551, 0.4146, 0.7216], ["H", "8f", 0.0924, 0.2928, 0.1], ["H", "8f", 0.0922, 0.3029, 0.6708], ["H", "8f", 0.1341, 0.5009, 0.7873], ["H", "8f", 0.1834, 0.4673, 0.0721], ["H", "8f", 0.2259, 0.2663, 0.1925], ["F", "8f", 0.0407, 0.1313, 0.9103], ["F", "8f", 0.0654, 0.2957, 0.4325], ["F", "8f", 0.1304, 0.079, 0.3068], ["F", "8f", 0.2078, 0.0238, 0.5176]], "relaxed_in": "r²SCAN+rVV10", "starting_structure": "a measured one from the Crystallography Open Database"}, "ground_state": {"method": "r²SCAN+rVV10", "program": "dft", "energy_above_hull_meV_per_atom": 115, "magnetic_order": "none"}, "notes_on_the_results": {"notes": ["Holes, whose edge lies at the zone-boundary point k = (1, 0, 0): 3.56 mₑ along b, 14.9 at 9° from a and 100 at 9° from the normal to the ab plane, with a harmonic mean of 8.39. Their density-of-states mass, with all bands and valleys, is 10.2 mₑ. At the edge's own wavevector, the next band lies 0.02 eV lower. Among the states within 0.1 eV of the edge, that vertical distance falls to zero.", "The remaining notes are on the crystal's structure and ground state.", "Its volume ends 9% smaller and its cell's c ends 6% shorter than in the measured structure from which it began. The calculation leaves out thermal and zero-point expansion."], "on_the_method": {"known_error": "We have no test on crystals of molecules or on bands as narrow as its holes', whose masses depend strongly on the functional, and whose real carriers often hop as small polarons."}}, "run_times": {"this_property": ["r²SCAN+rVV10 single point with band energies, 6 runs (48 atoms, 30 k-points): from 17 s (bands at 19 k-points) to 66 s (bands at 320 k-points) on 16 vCPUs (Intel Xeon), summing to 3.6 min.", "BoltzTraP2, band interpolation and Boltzmann transport (48 atoms, 6 bands, 572 irreducible k-points): 21 s on 4 vCPUs (AMD EPYC).", "Together these used 58 vCPU-minutes."]}}